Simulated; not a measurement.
{"formula": "CsIn2ZrCl8", "space_group": "P-1", "property": "Bader charges", "method": {"name": "r²SCAN+rVV10, with Bader's analysis of the density", "program": "our DFT code", "known_error": "In our tests on over 100 crystals, our DFT code's and VASP's mean charges of an element differed by 0.01 e in the median, and by about 0.3 e at most, in perchlorates, where our DFT code's match a calculation with all the electrons."}, "notes": ["Sites are numbered by element in the order of the structure's list, and are given only where an element's atoms differ by 0.05 e or more.", "A Bader charge is not an oxidation state: in a salt it's usually smaller, and in an alloy it also counts how the atoms share the space.", "Our own script averages the atoms' charges, and gives any maximum of the density on a bond between two like atoms of a non-metal or metalloid to those atoms.", "Electrons between the atoms, as in an electride, count as an atom's unless the density has a maximum there."], "caution": "The crystal's structure or ground state is in some doubt; see the notes after the results.", "structure": {"cell": {"a": 6.937, "b": 6.655, "c": 8.093, "alpha": 99.03, "beta": 91.91, "gamma": 93.3}, "sites": [["Cs", "1a", 0, 0, 0], ["In", "2i", 0.2854, 0.509, 0.4989], ["Zr", "1e", 0.5, 0.5, 0], ["Cl", "2i", 0.0137, 0.7517, 0.5906], ["Cl", "2i", 0.2095, 0.6001, 0.1567], ["Cl", "2i", 0.2951, 0.287, 0.773], ["Cl", "2i", 0.5164, 0.2138, 0.1587]], "relaxed_in": "r²SCAN+rVV10", "starting_structure": "a calculated one from the Alexandria database"}, "values": {"mean_charges_e": {"Cs": 0.89, "In": 1.03, "Zr": 2.42, "Cl": -0.67}, "charges_of_unlike_sites_e": {"Cl1": -0.63, "Cl2": -0.68, "Cl3": -0.68, "Cl4": -0.69}, "mean_basin_volumes_Å3": {"Cs": 37.5, "In": 23.4, "Zr": 11.7, "Cl": 31.6}}, "ground_state": {"method": "r²SCAN+rVV10", "program": "our DFT code", "energy_above_hull_meV_per_atom": 74, "magnetic_order": "none"}, "notes_on_the_results": {"notes": ["The basins leave out 5% of the cell, where the density is under 0.001 electrons per bohr³.", "The remaining notes are on the crystal's structure and ground state.", "The crystal's relaxation moved far from the starting structure.", "The ground state's Fermi level lies about 0.4 eV above a gap of about 1.6 eV, with 1 electron between them for every 12 atoms, and about 0.4 eV below a gap of about 0.7 eV, with 1 hole between them for every 12 atoms.", "In our runs, under 1% of the halogen-rich crystals that began from a measured structure were metals without moments. So the real crystal may distort, split its valences or take moments, and have a gap, though HSE06 seldom opened one in such a metal's own structure."]}, "run_times": {"this_property": ["Our DFT code, r²SCAN+rVV10 single point with Bader charges (12 atoms, 240 k-points): 43 s on 16 vCPUs (Intel Xeon)."]}}